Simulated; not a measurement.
{"formula": "PbBi3O7", "space_group": "C222_1", "property": "relaxed structure and formation energy", "method": {"name": "r²SCAN", "program": "dft", "known_error": "On oxides and halides in our tests, it missed measured formation enthalpies by 0.07 eV per atom and volumes by 1% on average. Its competing phases and elements may have used any of our builds. Put on one zero, their energies agreed within 0.13 meV per atom in nine of ten, but about one magnetic run in fifty ended in another state."}, "notes": ["A learned potential took the relaxation's first steps, and DFT finished it. No distortion of lower symmetry was looked for, except any that an order of spins or orbitals brings, so the crystal may be unstable against one.", "The values with spin–orbit coupling rest on a further run, with no atom moved and the spins started along c. All the others leave it out. In our tests on four compounds of Pb, formation energies lay 0.12 eV per atom below measured enthalpies on average without the coupling, and 0.03 below with it.", "The hull is built from a list of measured and predicted phases of these elements, in the same method. Most of those were relaxed by a learned potential and then loosely by DFT, which in a few left the potential's cell as it was.", "Without spin–orbit coupling, which lowers free atoms of Tl, Pb, Bi and Po, the cohesive energy is too high.", "A label such as Bi1 counts that element's sites, in the structure's order.", "The formation energy is relative to fcc Pb, rhombohedral Bi and O₂ molecules.", "Our list of phases has no other structure of this formula, so none was compared.", "Its gap is called direct or indirect in the zone of the magnetic cell, which is twice as large as the crystal's primitive cell and folds its bands.", "r²SCAN can choose the wrong magnetic order, or give one to a crystal that really has none."], "caution": "Some of these results are doubtful; see the notes after them.", "values": {"formation_energy_eV_per_atom": -1.102, "energy_above_hull_meV_per_atom": 61, "cohesive_energy_eV_per_atom": 3.79, "band_gap_eV": 0.24, "gap_is_direct": false, "least_direct_gap_eV": 0.34, "density_g_per_cm3": 9.34, "volume_Å3_per_atom": 15.3, "magnetic_order": "antiferromagnetic", "kind_of_order_is_decided_in_this_method": true, "net_moment_μB_per_formula_unit": 0.0, "formation_energy_with_spin_orbit_eV_per_atom": -0.946, "band_gap_with_spin_orbit_eV": 0.23, "dimensions_of_bonding": 3, "is_polar": false, "nearest_neighbours_Å": {"Pb–O": 2.14, "Bi–O": 2.2}, "neighbours": {"Pb": "6 O (2 at 2.14, 2 at 2.15 and 2 at 2.21 Å) [PbO₆ octahedron, angles 73 to 100°]", "Bi1": "6 O (2 at 2.29, 2 at 2.48 and 2 at 2.56 Å)", "Bi2": "7 O at 2.20 to 2.78 Å", "O1": "2 Pb at 2.15 Å (130° apart) and 2 Bi at 2.51 Å", "O2": "4 Bi (2 at 2.22 and 2 at 2.56 Å, the nearest two 112° apart)", "O3": "4 Bi (2 at 2.38 and 2 at 2.48 Å)", "O4": "1 Pb at 2.14 Å and 2 Bi at 2.24 and 2.46 Å", "O5": "3 Bi (1 at 2.20, 1 at 2.29 and 1 at 2.78 Å) and 1 Pb at 2.21 Å"}, "shortest_distances_of_other_pairs_Å": {"Pb–Bi": 3.66, "Bi–Bi": 3.69, "Pb–Pb": 3.91}, "lowest_mixture_of_other_formulas": [{"formula": "Bi4O7", "space_group": "P-1", "share_of_atoms": 0.5, "formation_energy_eV_per_atom": -1.197, "structure_is_from": "the Materials Project"}, {"formula": "Pb2Bi2O7", "space_group": "Fdd2", "share_of_atoms": 0.5, "formation_energy_eV_per_atom": -1.13, "structure_is_by_analogy": true}], "energy_above_that_mixture_meV_per_atom": 61}, "structure": {"cell": {"a": 7.89, "b": 10.925, "c": 7.809}, "sites": [["Pb", "4a", 0.0063, 0, 0], ["Bi", "4a", 0.5421, 0, 0], ["Bi", "8c", 0.2337, 0.2389, 0.2361], ["O", "4b", 0, 0.0834, 0.25], ["O", "4b", 0, 0.352, 0.25], ["O", "4b", 0, 0.6362, 0.25], ["O", "8c", 0.1883, 0.1411, 0.9556], ["O", "8c", 0.2197, 0.1153, 0.5467]], "relaxed_in": "r²SCAN", "before_relaxation": {"source": "a calculated one from the Alexandria database", "space_group": "C222_1", "cell": {"a": 7.967, "b": 11.021, "c": 7.877}, "sites": [["Pb", "4a", 0.0056, 0, 0], ["Bi", "4a", 0.538, 0, 0], ["Bi", "8c", 0.2335, 0.2374, 0.2381], ["O", "4b", 0, 0.0869, 0.25], ["O", "4b", 0, 0.3541, 0.25], ["O", "4b", 0, 0.6355, 0.25], ["O", "8c", 0.1941, 0.1384, 0.9595], ["O", "8c", 0.2188, 0.1176, 0.5413]]}}, "notes_on_the_results": {"notes": ["Through its 6 O, Pb shares edges with 5 Bi, and corners with 2 Pb (Pb–O–Pb 130°) and 4 Bi. Through its 6 O, Bi1 shares edges with 1 Pb and 6 Bi, and corners with 4 Bi (Bi–O–Bi 111 to 120°). Through its 7 O, Bi2 shares edges with 2 Pb and 5 Bi, and corners with 2 Pb and 3 Bi.", "The relaxed crystal is itself among the listed phases, one from Alexandria.", "Spin–orbit coupling changes the gap by at most a third, and on average narrows the direct gaps by under a third of the least one, so the bands are taken not to be inverted by it. Its band edges weren't searched for again with spin–orbit coupling, so its gap with that may be too wide.", "In r²SCAN, a gap as narrow as this crystal's is often half the real one, or less.", "By the formula's charges, its Bi has a partly filled s shell, so in the real crystal those ions may split into two valences, and have no moments. In our tests the lowest forms of BaBiO₃, SrBiO₃ and BiO₂ had two Bi sites and no moments."]}, "run_times": {"relaxation_and_ground_state": ["The learned potential PET-MAD, first guess at the structure, which DFT may not use (22 atoms): 15 s on 4 vCPUs (AMD EPYC).", "r²SCAN single point, 23 runs: from 13 s (22 atoms, 48 k-points, light settings) to 97 s (44 atoms, 64 k-points, spin-polarised) on 4 vCPUs, summing to 19 min.", "r²SCAN single point (44 atoms, 24 k-points, spin-polarised, light settings): 18 s on 16 vCPUs (AMD EPYC).", "r²SCAN single point, 2 runs (44 atoms, 32 k-points, spin-polarised, light settings): 4 to 7 s each on one H100 GPU.", "r²SCAN relaxation (22 atoms, 60 k-points, spin-polarised, 8 steps): 5 s on one H100 GPU.", "r²SCAN single point with band energies, 2 runs (44 atoms, 64 k-points, spin-polarised): 5 s (bands at 16 k-points) and 6 s (bands at 72 k-points) on one H100 GPU.", "r²SCAN single point with band energies (44 atoms, 24 k-points, bands at 14 k-points, spin-polarised): 2.6 min on 4 vCPUs (Intel Xeon Platinum 8488C).", "r²SCAN+SOC single point with band energies (44 atoms, 24 k-points, bands at 14 k-points): 13 min on 16 vCPUs (AMD EPYC).", "Together these used 5.0 vCPU-hours and 27 s of an H100."]}}